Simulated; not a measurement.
{"title": "the first reaction of F₂ near the Sn–Si dimer bond of (*Si)₂(*SiF)SnF, on Si(100)-(2×1), with one F on each dimer atom", "sort": "an etchant's first reaction at a bond", "process": "chemical etching, by neutral molecules or atoms in a vacuum, with no ions, light or solvent", "equation": "the surface + F₂(g) → 2 F (together on the site's own Sn49), with the surface's Si41–Sn49 parted, and Si41–F73 formed, and Sn49–F73 parted", "notation": "A star marks an atom that is bound to the rest of the solid, a dot a dangling bond, and (g) one molecule or atom in the gas.", "surface": "Si(100)-(2×1), with one F on each dimer atom. Sn took the place of the reacting Si atom.", "molecules": ["F₂, fluorine"], "method": {"slab": "The slab was cut from the bulk crystal, with 7 atomic layers and an H-capped back. The lowest 2 layers and their H are held. For this record DFT relaxed all but the 32 held atoms of the slab's 80 (SnSi₅₅H₁₆F₈), in a periodic cell of 10.87 by 10.87 Å at 90° (1.18 nm²) that is 25 Å high. The cell's sides and the held atoms' places were set beforehand, with our DFT code, another plane-wave PAW code.", "dft": "Plane-wave PAW DFT in VASP 6.6.1, with a cutoff of 500 eV, a 2×2 mesh of k-points shifted from Γ by 0.5 and 0.5 of a step, Gaussian smearing of 0.01 eV and a dipole correction. Each gas is one molecule in a box, at the same cutoff. The PAW datasets are VASP's F_GW_new, H_GW, Si and Sn_d, whose projectors are applied in real space on slabs. Structures were converged on r²SCAN+rVV10's own forces, to 0.03 eV/Å unless a doubt says otherwise, by our optimiser, in which a learned potential only chooses the next point. Each energy is then a single point from a fresh start, with its total moment held at a whole number. Where a closed shell on a slab had orbitals that polarise easily, or a narrow gap, a start with opposed moments was tried too, and a triplet if that won, if the gap was narrow or, in r²SCAN+rVV10, if one atom had filled and empty levels close together. A molecule with a small gap was tried at other total moments. Other methods began from r²SCAN+rVV10's moments, and on a slab kept an open shell's total. The lowest state is given, and that search can miss a lower one. The values in HSE06-D3(BJ), rev-vdW-DF2 and RPBE are such single points on r²SCAN+rVV10's structures, and not those methods' own minima or saddles. RPBE has no dispersion term, so can put a state that dispersion binds, as it does a large adsorbed molecule, far too high. Short launches in RPBE start each run, seed its spins, and print the charges of r²SCAN+rVV10's orbitals, which they then hold still. Their energies and forces, of which VASP can warn, aren't used. HSE06's exact exchange is on VASP's coarser grid (PRECFOCK = Fast), which by an estimate puts about 1% of such cases off by 0.02 to 0.05 eV, or over 10% of a small value.", "search": "Paths were searched with the potential PET-MAD (PET-MAD-S 1.6, learned from r²SCAN without spin), with D3(BJ) added. From 3 choices of reacting atoms it relaxed 80 poses with the bonds half made, tried to climb from 16 of them to saddles, and drove the bonds from 10 other starts, and found 10 paths, repeats included. The choices were of these sorts: end on; side on. One of the lowest paths was then tried in DFT. A lower path, or another reaction altogether, may exist. Any barrier between the gas and the path's start wasn't searched for in DFT. Beside those counts, a second search from 40 new starts, with another learned potential, offered DFT no further path. Paths that begin after some other reaction were refused.", "clusters": "A value “on a cluster” is the slab's in HSE06-D3(BJ), plus the named method's less HSE06-D3(BJ)'s on H16F4Si11Sn, which is cut from each structure around the reacting atoms, with H on its 16 cut bonds. A gas is its own cluster. Those runs are PySCF's, all-electron and scalar-relativistic (X2C), with density fitting and no counterpoise correction. The functionals are in x2c-TZVPPall with added diffuse functions, and the VV10 and rVV10 terms are evaluated on densities that were converged without them. Whatever the cluster leaves out, such as most of a molecule's binding by dispersion, stays the hybrid's. As a test of the cut, the change from r²SCAN+rVV10 to HSE06-D3(BJ) in the reaction energy differs by 0.12 eV between cluster and slab, or 2% of that value. In six steps of deposition, ωB97M-V's values on a cluster lay a mean 0.07 eV (6%) from its values on the whole slab in our DFT code, mostly binding more, and 0.19 eV (25%) for one adsorption.", "zero_point_terms": "They are harmonic, from the vibrations of 7 atoms at and around the reacting bonds, with all the others held. DFT's are from central differences of 0.03 Å, which soften the turning of an X–H, so that a free H₂'s or HF's reads up to about 200i cm⁻¹. "}, "known_errors": ["Where 17 saddles from the same search were set against experiments, mostly for small molecules on silicon and metals, r²SCAN+rVV10's energy from the gas was off by 0.38 eV on average (70% of their mean size), and too low in 16. Against seven measured activation energies of eliminations from silanes, halodisilanes and germanes in the gas, r²SCAN+rVV10 with zero-point terms was off by 0.18 eV on average (8%), and missed our mark on the changes between like reactions (0.28 eV off, or about 100% of their mean size). On those molecules ωB97M-V (7%) and CCSD(T) (5%) met our marks. The highest step of one atom's removal didn't predict the measured activation energies of eight whole etches of Si and SiO₂, and missed our mark. Three of those, all by halogens or their atoms, had a stage for which no path to a stable product was found, and the other five were off by 0.8 eV on average (about 80%). These checks, and any counts of repeated searches, are from calculations in our DFT code, another code. The quickest 26 of 28 steps that were searched afresh in both codes had the same sort of outcome, though in one a search found only a part of the path. Their r²SCAN+rVV10 barriers and other energies differed by a mean 0.018 eV (under 2%), and by at most 0.05 eV but for two reaction energies (0.13 and 0.28 eV), whose searches probably found different products. The other 2 weren't compared.", "In a random 44 steps with a whole barrier, a harder search from another seed moved that by a mean 0.04 eV (3%), and lowered no highest saddle by over 0.05 eV, but in two it found only a barrier 0.3 or 0.5 eV (5 or 48%) higher. Of eight with a partial or stray path, it lowered one by 1.05 eV (75% of those barriers' mean). Of 11 with no barrier, it gave a saddle in one. ", "Energies are electronic ones, extrapolated to no smearing, with no zero-point, thermal or entropy terms and no spin–orbit coupling. They hold for this slab and coverage, and the slab's size wasn't varied for this case.", "Only this bond was searched, so the etchant may react more easily at another. "], "reacting_bonds": {"mechanism_searched": "A search for the cleavage of just this bond found no path from the whole etchant and surface. So this one asked only for one F–F bond's parting beside it, and the equation tells what followed.", "how_the_search_began": "end on", "bonds_to_break": ["F81–F82"], "pairs_that_the_search_drew_together": ["Si52–F81"]}, "outcome": "No barrier was found along this path. DFT followed it downhill to the reacted state. It starts 0.21 eV below the reactants apart, with the gas's nearest atom 2.3 Å from one of the surface's. That took a rough scan of the bonds' lengths out of a shallow minimum, which rose by no more than 0.02 eV.", "values": [{"quantity": "barrier from the path's start to its end", "definition": "No saddle was found, in r²SCAN+rVV10. The other methods didn't test that.", "eV": {"r²SCAN+rVV10": 0.0}}, {"quantity": "adsorption energy", "definition": "The energy of the path's start less that of the reactants apart. It's negative where the gas binds, before it reacts. Only places near the reacting sites were searched.", "eV": {"r²SCAN+rVV10": -0.21, "HSE06-D3(BJ)": 0.0, "rev-vdW-DF2": -0.14, "RPBE": 0.16, "ωB97M-V on a cluster": -0.03}, "agreement": "The slab's 3 methods with dispersion span 0.21 eV, or 100% of r²SCAN+rVV10's value. RPBE, without dispersion, has the opposite sign to r²SCAN+rVV10.", "zero_point_term_to_add_eV": {"r²SCAN+rVV10": 0.02}}, {"quantity": "reaction energy", "definition": "The energy of the path's end less that of the reactants apart. It's negative where the step releases energy. The product is the minimum in which this path ends, and may not be the lowest.", "eV": {"r²SCAN+rVV10": -6.51, "HSE06-D3(BJ)": -6.09, "rev-vdW-DF2": -6.13, "RPBE": -5.49, "ωB97M-V on a cluster": -6.4}, "agreement": "The slab's 3 methods with dispersion agree on the sign, and span 0.42 eV, or 6% of r²SCAN+rVV10's value. RPBE, without dispersion, has the same sign as r²SCAN+rVV10.", "zero_point_term_to_add_eV": {"r²SCAN+rVV10": 0.03}}], "states": {"about": "All of these are r²SCAN+rVV10's, unless a key names another method. An atom's number is its place in the cell, and a bonded neighbour is any atom within about 1.3 times the sum of the covalent radii, which at a saddle can be a mere contact. Energies count from the surface before the step, with any arriving gas far away. A slab's gap and edges are those of the whole thin slab at its k-points, surface states and underside included, so they aren't the material's own. Those points omit Γ, so they can overstate even the slab's gap, and serve only to compare states. Where a molecule has no bound empty level, its LUMO is a state of its box. The dipole is the whole cell's, and is positive where its positive end is on top. Bader's charges are left out where their basins were doubtful, and on a slab with covalent bonds between like atoms, where their signs can mislead. Hirshfeld's are on another scale, and are usually several times smaller. ", "in_order": [{"state": "the surface before the step", "is": "a minimum", "bonded_neighbours_Å": {"Si52": "F76 1.60, Si44 2.35, Si43 2.35, Sn49 2.64"}, "hirshfeld_charges_e": {"Si52": 0.19}, "gap_eV": {"r²SCAN+rVV10": 1.4, "HSE06-D3(BJ)": 1.84}, "band_edges_from_the_vacuum_eV": {"r²SCAN+rVV10": {"highest_filled": -6.86, "lowest_empty": -5.47}, "HSE06-D3(BJ)": {"highest_filled": -7.2, "lowest_empty": -5.36}}, "dipole_e_Å": -1.14}, {"state": "the arriving gas", "is": "a molecule of F₂", "lengths_Å": {"F81–F82": 1.4}, "bonded_neighbours_Å": {"F81": "F82 1.40", "F82": "F81 1.40"}, "hirshfeld_charges_e": {"F81": 0.0, "F82": 0.0}, "homo_lumo_gap_eV": {"r²SCAN+rVV10": 4.66, "HSE06-D3(BJ)": 7.13}}, {"state": "the path's start", "is": "a minimum", "energy_eV": -0.21, "lengths_Å": {"F81–F82": 1.42, "Si52–F81": 3.57}, "bonded_neighbours_Å": {"Si52": "F76 1.60, Si44 2.35, Si43 2.35, Sn49 2.64", "F81": "F82 1.42", "F82": "F81 1.42"}, "hirshfeld_charges_e": {"Si52": 0.18, "F81": 0.03, "F82": 0.02}, "gap_eV": {"r²SCAN+rVV10": 0.84, "HSE06-D3(BJ)": 1.84}, "dipole_e_Å": -1.11}, {"state": "the path's end", "is": "a minimum", "energy_eV": -6.51, "lengths_Å": {"F81–F82": 2.93, "Si52–F81": 4.05}, "bonded_neighbours_Å": {"Si52": "F76 1.60, Si44 2.33, Si43 2.37, Sn49 2.61", "F81": "Sn49 1.91", "F82": "Sn49 2.00"}, "hirshfeld_charges_e": {"Si52": 0.19, "F81": -0.27, "F82": -0.24}, "gap_eV": {"r²SCAN+rVV10": 1.59, "HSE06-D3(BJ)": 2.04}, "dipole_e_Å": -1.28, "other_bonds_since_the_reactants": "Si41–F73, Sn49–F81 and Sn49–F82 formed, and Si41–Sn49 and Sn49–F73 parted"}]}, "structures": {"about": "Positions in Å of the reacting groups and the atoms that hold them, with the vacuum along +z. The minima and saddles are r²SCAN+rVV10's. The slab is periodic in its plane, so two bonded atoms may be printed a cell apart.", "the path's start": "Si43 4.02 1.40 13.75; Si44 6.75 4.13 13.73; Sn49 3.23 4.96 15.12; Si52 5.08 3.08 15.01; F76 5.61 2.56 16.43; F81 2.71 3.53 17.65; F82 2.80 2.11 17.73", "the path's end": "Si43 4.03 1.36 13.77; Si44 6.78 4.17 13.72; Sn49 3.09 4.16 15.75; Si52 5.28 2.93 15.02; F76 6.02 2.24 16.25; F81 2.86 5.27 17.28; F82 2.56 2.43 16.61"}, "run_times": ["search for the step's paths with the learned potential PET-MAD and D3(BJ), 2 runs (82 atoms): 726 to 4,577 s each on 16 vCPUs (AMD EPYC, Intel Xeon).", "starts for a second search with the learned potential PET-MAD and D3(BJ), 2 runs (82 atoms): 282 to 328 s each on 8 vCPUs (AMD EPYC).", "searches for saddles and their ends with a learned potential, and not DFT, 2 runs (82 atoms): 95 to 219 s each on one shared H100.", "search for the lowest product with the learned potential PET-MAD and D3(BJ) (82 atoms): 244 s on 16 vCPUs (AMD EPYC).", "single points of a molecule or a capped cluster in HSE06-D3(BJ), ωB97M-V, r²SCAN+rVV10, in a triple-zeta basis, in PySCF, 3 runs (30 to 32 atoms): 416 to 579 s each on 16 vCPUs (AMD EPYC).", "single points of a molecule or a capped cluster in HSE06-D3(BJ), ωB97M-V, r²SCAN+rVV10, in a triple-zeta basis, in PySCF (2 atoms): 13 s on 8 vCPUs (AMD EPYC).", "search for open lines to the bond with the learned potential PET-MAD and D3(BJ) (82 atoms): 495 s on 16 vCPUs (AMD EPYC).", "search for an intact product with the learned potential PET-MAD and D3(BJ) (82 atoms): 256 s on 16 vCPUs (AMD EPYC)."]}